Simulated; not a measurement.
{"property": "binding energies and charge levels of a defect pair", "host": "α-quartz SiO₂", "formula": "SiO2", "space_group": "P3_221", "defect": "Al on a site of Si next to C on a site of O", "symbol": "Al_Si–C_O", "method": "The defects' values and the gaps are calculated by DFT, and not measured. The main ones are the hybrid HSE06's, with PBE0's and r²SCAN's beside them where those were obtained. The program is the DFT code, a plane-wave PAW code, at 420 eV, with one mean-value k-point in each supercell. In every functional the cell is held at r²SCAN's lattice, and the host's sites and the distances between them are r²SCAN's. At each charge r²SCAN relaxed many starts in the small cell (sites, bonds made or broken, spins and random moves), and the best of those in the main cell. HSE06 then relaxed the best few at the charges that might be stable, with further starts where a carrier might settle on one atom. PBE0, whose gap is wider, relaxed HSE06's lowest states again. Charged cells have Kumagai and Oba's correction (Phys. Rev. B 89, 195205), by our own code, with the static permittivity. Band edges are the perfect crystal's in the same functional, a hybrid's from a coarse mesh plus r²SCAN's change to a fine one, and they aren't shifted to the measured gap. A state of the pair counts only if its parts' own sites are within 1.33 times the shortest distance between such sites, or a guest that has left its site is itself that near. A charge that had seemed stable with them further apart had a second search, for nearest pairs alone. Some of the pair's states weren't run in PBE0 or the large cell. A hybrid's band edges have the atoms where its own relaxed perfect supercell has them. As a check of the size, r²SCAN's lowest structures were relaxed again in the large cell. There is no spin–orbit coupling, dispersion term or vibrational energy. Each run's spin is collinear and fixed. Open shells with no net spin were tried only on dangling bonds in a covalent crystal, or where some moments had turned over by themselves. Holes on separate anions were mostly tried only with parallel spins, so their net spin is undecided.", "known_error": "Against 60 measured levels of pairs, most of them in Si and none a deep one in an oxide, this method's HSE06 missed by 0.09 eV on average and by at most 0.42, so close levels or spins may be in the wrong order, and 14 of the 60 came out metastable or at or beyond a band's edge. Against 18 measured binding energies HSE06 missed by 0.21 eV on average and by at most 0.74, nearly always binding too strongly. Other functionals' values weren't checked against measurements. Levels in wide-gap oxides and nitrides are probably less sure, since they move with the share of exact exchange. The large cell moved about 95% of r²SCAN's levels and bindings by 0.09 eV or less, though it tends to move a layered host's further. Searching 61 defects again, with three times the random moves, found a lower state in HSE06 for 5 of them, by 0.2 to 0.5 eV, and at 7 of 183 stable charges.", "definitions": "The two parts are nearest neighbours of their kinds of site, and an interstitial lies beside its partner or on an atom beside it. A binding energy is the separate parts' energy less the pair's, so it's positive where they attract. At a fixed charge the parts share it in the cheapest way that their counted states allow, which may leave a hole (h⁺) or an electron (e⁻) to the crystal. At a given Fermi level each has its own stable charge, and electrons come and go at that level. A neutral defect is the lowest of its neutral state and its charged ones with their carriers given to the crystal, at the band's edge or self-trapped. Each charge has the lowest sites, shape and spin that were found for it, so a level may join states on unlike sites. Levels are thermodynamic. Stable charges, structures and unlabelled values are HSE06's. A level at or just beyond an edge is of a localised state, and may lie inside the real gap, above all where HSE06's is too narrow. Another functional's values are for the same charges, from its own valence band, and may lie outside its own gap. They're left out where no such state was obtained in it, or its lowest isn't counted. A state isn't counted if a carrier has over 30% of its weight spread on the far half of the atoms, so shallow, hydrogen-like levels are missing, and such a donor or acceptor shows as charged across the gap. Nor is one in which the host breaks down at an extreme charge, by joining its anions with more holes than the parts bring or by further atoms leaving their sites, though most that have a milder charge's shape do count, as do most pairs with v_O at +2. Such states weren't searched in full. Where a note says that a state is so much lower as another defect, with its parts further apart or in a distorted cell, that is before any charge correction. A state's energy is its cell's less the perfect cell's, with its electrons exchanged at the valence band's top and no reservoir for its atoms. Its nearest atoms are in Å from its middle. An atom's moment is the spin in its share of the cell, which can be a neighbour's dangling bond's. A small v is a vacancy.", "notes_with_values_in_HSE06_unless_they_name_another_method": ["Some of these results are doubtful; see the notes after them."], "band_gap_eV": {"HSE06": 7.81, "PBE0": 8.57, "r2SCAN": 6.6}, "binding_energies": {"at_fixed_charge": [{"reaction": "Al_Si(+1) + C_O(+2) → Al_Si–C_O(+3)", "doubt": "Undecided, since in HSE06 it would move by -1.0 eV with the rearranged states that aren't counted.", "binding_eV": {"HSE06": 5.57, "PBE0": 5.6, "r2SCAN": 4.64, "r2SCAN_in_the_large_cell": 4.52}}, {"reaction": "Al_Si(-1) + C_O(+2) → Al_Si–C_O(+1)", "binding_eV": {"HSE06": 2.97, "PBE0": 2.97, "r2SCAN": 2.9, "r2SCAN_in_the_large_cell": 2.9}}, {"reaction": "Al_Si(-1) + C_O(+1) → Al_Si–C_O(0)", "binding_eV": {"HSE06": 1.57, "r2SCAN": 1.52}}, {"reaction": "Al_Si(-1) + C_O(0) → Al_Si–C_O(-1)", "binding_eV": {"HSE06": -0.42, "PBE0": -0.42, "r2SCAN": -0.44, "r2SCAN_in_the_large_cell": -0.43}}, {"reaction": "Al_Si(-1) + C_O(-1) → Al_Si–C_O(-2)", "binding_eV": {"HSE06": -1.38, "r2SCAN": -1.39}}, {"reaction": "Al_Si(-1) + C_O(-2) → Al_Si–C_O(-3)", "binding_eV": {"HSE06": -2.17, "r2SCAN": -2.21}}], "by_fermi_level_in_HSE06": [{"fermi_level": "the valence band's top", "reaction": "Al_Si(+1) + C_O(+2) → Al_Si–C_O(+3)", "doubt": "Undecided, since in HSE06 it would move by -2.5 eV with the rearranged states that aren't counted.", "binding_eV": {"HSE06": 5.57}}, {"fermi_level": "mid-gap", "reaction": "Al_Si(-1) + C_O(0) → Al_Si–C_O(-1)", "binding_eV": {"HSE06": -0.42}}, {"fermi_level": "the conduction band's bottom", "reaction": "Al_Si(-1) + C_O(-2) → Al_Si–C_O(-3)", "binding_eV": {"HSE06": -2.17}}], "between_neutral_defects_in_HSE06": {"binding_eV": {"HSE06": 1.93}, "with_their_carriers_in_the_crystal": []}}, "stable_charges_in_HSE06": [3, 1, 0, -1, -2, -3], "charge_transition_levels": [{"transition": "(+3/+1)", "above_valence_band_eV": {"HSE06": 2.06, "PBE0": 2.45, "r2SCAN": 1.2, "r2SCAN_in_the_large_cell": 1.15}, "below_conduction_band_in_HSE06_eV": 5.75}, {"transition": "(+1/0)", "above_valence_band_eV": {"HSE06": 3.65, "r2SCAN": 2.71}, "below_conduction_band_in_HSE06_eV": 4.16}, {"transition": "(0/-1)", "above_valence_band_eV": {"HSE06": 3.68, "r2SCAN": 2.62}, "below_conduction_band_in_HSE06_eV": 4.13}, {"transition": "(-1/-2)", "above_valence_band_eV": {"HSE06": 6.08, "r2SCAN": 5.18}, "below_conduction_band_in_HSE06_eV": 1.73}, {"transition": "(-2/-3)", "above_valence_band_eV": {"HSE06": 6.47, "r2SCAN": 5.71}, "below_conduction_band_in_HSE06_eV": 1.34}], "levels_of_metastable_charges_between": [{"transition": "(+3/+2)", "above_valence_band_eV": {"HSE06": 2.19, "r2SCAN": 1.24}, "below_conduction_band_in_HSE06_eV": 5.62}, {"transition": "(+2/+1)", "above_valence_band_eV": {"HSE06": 1.92, "r2SCAN": 1.15}, "below_conduction_band_in_HSE06_eV": 5.89}], "parts_alone": {"Al_Si": {"stable_charges_in_HSE06": [1, 0, -1], "charge_transition_levels": [{"transition": "(+1/0)", "above_valence_band_eV": {"HSE06": 0.19, "PBE0": 0.57, "r2SCAN": -0.19, "r2SCAN_in_the_large_cell": -0.17}, "below_conduction_band_in_HSE06_eV": 7.62}, {"transition": "(0/-1)", "above_valence_band_eV": {"HSE06": 1.33, "PBE0": 1.71, "r2SCAN": 0.85, "r2SCAN_in_the_large_cell": 0.85}, "below_conduction_band_in_HSE06_eV": 6.48}]}, "C_O": {"stable_charges_in_HSE06": [2, 0, -1, -2], "charge_transition_levels": [{"transition": "(+2/0)", "above_valence_band_eV": {"HSE06": 1.97, "PBE0": 2.36, "r2SCAN": 0.99, "r2SCAN_in_the_large_cell": 1.0}, "below_conduction_band_in_HSE06_eV": 5.84}, {"transition": "(0/-1)", "above_valence_band_eV": {"HSE06": 5.12, "PBE0": 5.51, "r2SCAN": 4.23, "r2SCAN_in_the_large_cell": 4.25}, "below_conduction_band_in_HSE06_eV": 2.69}, {"transition": "(-1/-2)", "above_valence_band_eV": {"HSE06": 5.68, "PBE0": 6.08, "r2SCAN": 4.89, "r2SCAN_in_the_large_cell": 4.83}, "below_conduction_band_in_HSE06_eV": 2.13}], "levels_of_metastable_charges_between": [{"transition": "(+2/+1)", "above_valence_band_eV": {"HSE06": 2.24, "PBE0": 2.63, "r2SCAN": 1.33, "r2SCAN_in_the_large_cell": 1.32}, "below_conduction_band_in_HSE06_eV": 5.57}, {"transition": "(+1/0)", "above_valence_band_eV": {"HSE06": 1.69, "PBE0": 2.08, "r2SCAN": 0.66, "r2SCAN_in_the_large_cell": 0.67}, "below_conduction_band_in_HSE06_eV": 6.11}]}}, "states": [{"method": "HSE06", "charge": 3, "stable_for_fermi_levels_eV": [0.0, 2.06], "net_spin_μB": 0, "structure": "One O lies between the sites, with 1 C at 1.11 Å, 8 O at 2.79 to 3.45 Å, 2 Si at 3.09 to 3.16 Å and 1 Al at 3.34 Å. One C lies 0.53 Å from a 2-fold site of O, with 1 O at 1.11 Å and 1 Si at 2.00 Å. One Al lies between the sites, with 4 O at 1.67 to 1.95 Å and 1 Si at 2.62 Å. A 4-fold site of Si is empty, 1.41 Å from the O, 1.72 Å from the C and 2.02 Å from the Al. A 2-fold site of O is empty, 1.44 Å from the O, 2.41 Å from the C and 2.82 Å from the Al. The two empty sites are 1.62 Å apart.", "energy_eV": {"HSE06": 414.099}, "of_which_Kumagai_Oba_correction_eV": 3.01, "nearest_atoms": ["O 1.01 0.10 0.32", "C 0.99 -0.75 1.03", "Al -2.21 0.31 -0.53", "O -1.47 -1.16 -0.77", "O -1.52 1.20 0.71", "O -4.05 0.56 -0.72", "O -2.36 1.53 -2.04", "Si 1.17 -2.44 2.09", "Si 1.29 2.39 -1.83"]}, {"method": "HSE06", "charge": 2, "stable_for_fermi_levels_eV": null, "net_spin_μB": 1, "structure": "One C lies 0.98 Å from a 2-fold site of O, with 1 O at 1.22 Å and 1 Si at 2.06 Å. One Al lies between the sites, with 4 O at 1.66 to 1.93 Å and 1 Si at 2.62 Å. A 4-fold site of Si is empty, 1.56 Å from the C and 2.06 Å from the Al. Those two atoms are 3.60 Å apart. Its largest moments, in μB, are 0.71 on C and 0.14 on O.", "energy_eV": {"HSE06": 416.292}, "of_which_Kumagai_Oba_correction_eV": 1.37}, {"method": "HSE06", "charge": 1, "stable_for_fermi_levels_eV": [2.06, 3.65], "net_spin_μB": 0, "structure": "One Al lies between the sites, with 3 O at 1.67 to 1.94 Å and 1 C at 2.00 Å. One C lies 0.56 Å from a 2-fold site of O, with 1 O at 1.28 Å, 1 Si at 1.93 Å and 1 Al at 2.00 Å. A 4-fold site of Si is empty, 1.42 Å from the Al and 1.25 Å from the C. Those two atoms are 2.00 Å apart.", "energy_eV": {"HSE06": 418.209}, "of_which_Kumagai_Oba_correction_eV": 0.342, "nearest_atoms": ["Al 0.98 -0.10 -0.43", "C -0.86 0.52 0.04", "O -1.22 -0.14 1.07", "O 1.81 -0.14 1.02", "O 0.25 -1.48 -1.12", "Si -1.81 1.53 -1.30", "O 2.31 0.31 -1.79"], "next_state_found": {"method": "HSE06", "higher_by_eV": {"HSE06": 0.29}, "net_spin_μB": 0, "structure": "One Al lies between the sites, with 3 O at 1.67 to 2.04 Å and 1 C at 2.04 Å. One C lies between the sites, with 1 O at 1.28 Å, 1 Si at 1.94 Å and 1 Al at 2.04 Å. A 2-fold site of O is empty, 1.80 Å from the Al and 1.01 Å from the C. A 4-fold site of Si is empty, 1.29 Å from the Al and 1.14 Å from the C. The two empty sites are 1.61 Å apart. Those two atoms are 2.04 Å apart."}}, {"method": "HSE06", "charge": 0, "stable_for_fermi_levels_eV": [3.65, 3.68], "net_spin_μB": 1, "structure": "One Al lies between the sites, with 3 O at 1.68 to 2.06 Å and 1 C at 1.92 Å. One C lies 0.45 Å from a 2-fold site of O, with 1 O at 1.40 Å, 1 Si at 1.82 Å and 1 Al at 1.92 Å. A 4-fold site of Si is empty, 1.30 Å from the Al and 1.37 Å from the C. Those two atoms are 1.92 Å apart. Its largest moments, in μB, are 0.73 on C and 0.12 on O.", "energy_eV": {"HSE06": 421.855}, "of_which_Kumagai_Oba_correction_eV": 0, "nearest_atoms": ["Al 0.89 -0.15 -0.42", "C -0.81 0.63 0.05", "O -1.19 -0.25 1.05", "O 1.89 -0.27 0.92", "O 0.30 -1.57 -1.16", "Si -1.73 1.47 -1.28", "O 2.33 0.26 -1.83"], "next_state_found": {"method": "HSE06", "higher_by_eV": {"HSE06": 0.14}, "net_spin_μB": 1, "structure": "One C lies 0.80 Å from a 2-fold site of O, with 1 O at 1.51 Å, 1 Si at 1.81 Å and 1 Al at 1.84 Å. One Al lies 0.49 Å from a 4-fold site of Si, with 3 O at 1.67 to 1.90 Å and 1 C at 1.84 Å. Those two atoms are 1.84 Å apart. Its largest moments, in μB, are 0.80 on C."}}, {"method": "HSE06", "charge": -1, "stable_for_fermi_levels_eV": [3.68, 6.08], "net_spin_μB": 2, "structure": "One Al lies on a 4-fold site of Si, with 3 O at 1.73 Å and 1 C at 1.91 Å. One C lies on a 2-fold site of O, with 1 Si at 1.77 Å and 1 Al at 1.91 Å. Those two atoms are 1.91 Å apart. Its largest moments, in μB, are 1.68 on C.", "energy_eV": {"HSE06": 425.532}, "of_which_Kumagai_Oba_correction_eV": 0.363, "nearest_atoms": ["Al 0.57 0.33 -0.69", "C -0.57 -0.33 0.69", "O 2.16 0.55 -0.06", "O -0.10 1.82 -1.26", "O 0.51 -0.82 -1.99", "Si -2.21 -0.05 1.32"], "next_state_found": {"method": "HSE06", "higher_by_eV": {"HSE06": 0.06}, "net_spin_μB": 2, "structure": "One Al lies on a 4-fold site of Si, with 3 O at 1.72 to 1.74 Å and 1 C at 1.90 Å. One C lies on a 2-fold site of O, with 1 Si at 1.77 Å and 1 Al at 1.90 Å. Those two atoms are 1.90 Å apart. Its largest moments, in μB, are 1.67 on C."}}, {"method": "HSE06", "charge": -2, "stable_for_fermi_levels_eV": [6.08, 6.47], "net_spin_μB": 1, "structure": "One Si lies between the sites, with 3 O at 1.62 to 1.63 Å and 1 C at 1.84 Å. One Al lies on a 4-fold site of Si, with 3 O at 1.72 to 1.74 Å and 1 C at 1.96 Å. One C lies 0.50 Å from a 2-fold site of O, with 2 Si at 1.79 to 1.84 Å and 1 Al at 1.96 Å. A 4-fold site of Si is empty, 1.27 Å from the Si, 4.40 Å from the Al and 3.11 Å from the C. Its largest moments, in μB, are 0.81 on C.", "energy_eV": {"HSE06": 431.615}, "of_which_Kumagai_Oba_correction_eV": 1.343, "nearest_atoms": ["Si 0.10 -0.52 0.78", "Al -0.02 1.23 -1.98", "C -0.91 0.41 -0.44", "O -0.29 0.11 2.22", "O -0.25 -2.11 0.80", "O 1.66 -0.34 0.33", "O 1.77 -1.55 2.96", "O -0.80 2.67 -2.52", "O -0.06 0.07 -3.28", "O 1.61 1.60 -1.50", "Si -2.61 0.84 -0.07"], "next_state_found": {"method": "HSE06", "higher_by_eV": {"HSE06": 0.19}, "net_spin_μB": 1, "structure": "One Si lies between the sites, with 3 O at 1.62 to 1.63 Å and 1 C at 1.83 Å. One O lies between the sites, with 2 Si at 1.59 to 1.87 Å. One C lies 0.44 Å from a 2-fold site of O, with 2 Si at 1.79 to 1.83 Å and 1 Al at 1.98 Å. One Al lies on a 4-fold site of Si, with 3 O at 1.72 to 1.74 Å and 1 C at 1.98 Å. A 4-fold site of Si is empty, 1.36 Å from the Si, 2.52 Å from the O and 3.19 Å from the C. A 2-fold site of O is empty, 2.97 Å from the Si, 1.36 Å from the O and 4.79 Å from the C. The two empty sites are 1.62 Å apart. Of the host's other atoms, these have drawn together: Si–Si from 3.06 to 2.47 Å. Its largest moments, in μB, are 0.81 on C."}}, {"method": "HSE06", "charge": -3, "stable_for_fermi_levels_eV": [6.47, 7.81], "net_spin_μB": 0, "structure": "One Si lies between the sites, with 3 O at 1.65 to 1.66 Å and 1 C at 1.74 Å. One O lies between the sites, with 2 Si at 1.59 to 1.85 Å. One C lies 0.47 Å from a 2-fold site of O, with 2 Si at 1.72 to 1.74 Å and 1 Al at 1.90 Å. One Al lies on a 4-fold site of Si, with 3 O at 1.75 to 1.77 Å and 1 C at 1.90 Å. A 4-fold site of Si is empty, 1.43 Å from the Si, 2.56 Å from the O and 3.17 Å from the C. A 2-fold site of O is empty, 3.04 Å from the Si, 1.40 Å from the O and 4.77 Å from the C. The two empty sites are 1.62 Å apart. Of the host's other atoms, these have drawn together: Si–Si from 3.06 to 2.46 Å.", "energy_eV": {"HSE06": 438.087}, "of_which_Kumagai_Oba_correction_eV": 2.809, "nearest_atoms": ["Si 0.05 -0.47 -0.43", "O 1.11 1.37 2.81", "C -0.32 -1.75 -1.55", "Al -1.39 -1.38 -3.08", "O -0.23 -0.79 1.16", "Si 1.57 2.88 2.65", "O 1.60 0.11 -0.32", "O -0.81 0.92 -0.77", "Si 0.22 -3.35 -1.20", "O -2.36 -2.67 -3.75", "O -0.41 -0.81 -4.45", "O -2.49 -0.06 -2.65", "Si 2.55 1.00 3.91", "O 2.80 2.69 3.71"], "next_state_found": {"method": "HSE06", "higher_by_eV": {"HSE06": 0.13}, "net_spin_μB": 0, "structure": "One Si lies between the sites, with 3 O at 1.65 to 1.67 Å and 1 C at 1.74 Å. One Al lies on a 4-fold site of Si, with 3 O at 1.74 to 1.77 Å and 1 C at 1.88 Å. One C lies 0.50 Å from a 2-fold site of O, with 2 Si at 1.72 to 1.74 Å and 1 Al at 1.88 Å. A 4-fold site of Si is empty, 1.38 Å from the Si, 4.32 Å from the Al and 3.12 Å from the C."}}], "search": {"charges_tried": [-5, -4, -3, -2, -1, 0, 1, 2, 3, 4, 5], "r2SCAN_relaxations_in_the_small_cell": 782, "r2SCAN_relaxations_in_the_main_cell": 94, "HSE06_relaxations": 35}, "host_crystal": {"lattice": "relaxed in r²SCAN", "primitive_cell_Å": ["4.9208 0.0000 0.0000", "-2.4604 4.2615 0.0000", "0.0000 0.0000 5.4165"], "atoms_Å": ["Si 2.3079 0.0000 3.6110", "Si -1.1539 1.9987 1.8055", "Si 1.3064 2.2628 0.0000", "O -1.0889 3.1153 2.9720", "O 0.3069 1.7608 1.1665", "O 0.7820 3.6469 4.7775", "O 3.2424 0.6146 2.4444", "O 1.3715 1.1462 4.2499", "O 2.7673 2.5007 0.6389"], "static_permittivity_in_r2SCAN_xx_yy_zz": [4.4, 4.4, 4.6], "supercells": {"small": {"atoms": 72, "nearest_image_Å": 10.1}, "main": {"atoms": 144, "nearest_image_Å": 13, "matrix": [[-2, 1, 0], [-2, -3, 0], [2, 1, 2]], "k_point": [0.23, -0.23, -0.25]}, "large": {"atoms": 288, "nearest_image_Å": 16.9}}}, "notes_on_the_results": {"notes_with_values_in_HSE06_unless_they_name_another_method": ["Al_Si–C_O(+3) has a charge correction of 3.0 eV, so its energy is less sure.", "Al_Si–C_O(+3) fits a point charge poorly, so its correction may be off by 0.2 eV, by a rough estimate.", "Al_Si–C_O(0) was, in r²SCAN, 0.36 eV lower with its parts further apart, which isn't counted.", "Al_Si–C_O(0) was, in HSE06, 0.31 eV lower with its parts further apart, which isn't counted.", "Al_Si–C_O(-1) was, in r²SCAN, 0.50 eV lower with its parts further apart, which isn't counted.", "Al_Si–C_O(-3) was, in r²SCAN, 0.41 eV lower with its parts further apart, which isn't counted.", "Al_Si–C_O(-3) was, in HSE06, 0.45 eV lower with its parts further apart, which isn't counted.", "Al_Si–C_O(-3) has a charge correction of 2.8 eV, so its energy is less sure.", "Al_Si–C_O(-3) fits a point charge poorly, so its correction may be off by 0.2 eV, by a rough estimate.", "C_O(+3) has a state in which atoms of the host have joined or left their sites, which isn't counted, whether the host or a guest holds the further holes. It would lie under the less positive charges for a Fermi level below 0.36 eV.", "C_O(+4) has a state in which atoms of the host have joined or left their sites, which isn't counted, whether the host or a guest holds the further holes. It would lie under the less positive charges for a Fermi level below 1.24 eV."]}, "run_times": ["search of many r²SCAN relaxations, four at a time, in the small cell, 16 runs (72 atoms): 580 to 1,570 s each on 16 vCPUs (AMD EPYC, Intel Xeon).", "r²SCAN relaxation, in the main cell, 95 runs: 29 to 342 s each on 8 vCPUs (AMD EPYC, Intel Xeon).", "HSE06 band edges, in the primitive cell (9 atoms): 14 s on 32 vCPUs (AMD EPYC).", "r²SCAN band edges, in the primitive cell, 2 runs (9 atoms): 5 to 16 s each on 32 vCPUs (AMD EPYC).", "HSE06 relaxation, in the main cell, 33 runs: 5 to 22 s each on one H100.", "r²SCAN relaxation, in the large cell: 27 s on 32 vCPUs (AMD EPYC).", "r²SCAN relaxation, in the large cell, 5 runs: 5 to 8 s each on one H100.", "PBE0 relaxation, in the main cell, 6 runs: 5 to 8 s each on one H100.", "PBE0 band edges, in the primitive cell (9 atoms): 12 s on 32 vCPUs (AMD EPYC).", "HSE06 relaxation, in the main cell, 3 runs: 203 to 561 s each on 16 vCPUs (Intel Xeon).", "HSE06 band edges, in the primitive cell (9 atoms): 25 s on 16 vCPUs (Intel Xeon).", "PBE0 band edges, in the primitive cell (9 atoms): 24 s on 16 vCPUs (Intel Xeon)."]}